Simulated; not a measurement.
{"formula": "BaCaN4", "space_group": "C2", "property": "magnetic ground state among collinear orders", "method": {"name": "r²SCAN", "program": "dft", "known_error": "On metals with no moment on V to Ni or in an f shell in our tests, it told rightly whether a magnet has a net moment or is an antiferromagnet in 4 of 7, gave moments to 7 of 18 that have no magnetic order, and made weak magnets' moments several times too large. Its competing phases and elements may have used one too. Put on one zero, their energies agreed within 0.13 meV per atom in nine of ten, but about one magnetic run in fifty ended in another state."}, "notes": ["The moments are spins alone, and a site's is that within a sphere whose radius is about 0.4 of its atom's shortest bond.", "A label such as N1 counts that element's sites, in the structure's order."], "caution": "Some of these results are doubtful; see the notes after them.", "values": {"magnetic_order": "antiferromagnetic", "kind_of_order_is_decided_in_this_method": true, "net_moment_μB_per_formula_unit": 0.0, "site_moments_μB": {"N1": [0.19, -0.19], "N2": [0.17, -0.17]}, "list_of_orders": [{"order": "the ground state's order (spins opposed in none of the N1–N1 pairs at 3.07 Å and all of the N1–N2 pairs at 3.15 Å)", "energy_meV_per_magnetic_atom": -9.5}, {"order": "weak moments", "energy_meV_per_magnetic_atom": -7.6}, {"order": "no moments", "energy_meV_per_magnetic_atom": 0}]}, "structure": {"cell": {"a": 6.598, "b": 4.261, "c": 6.93, "beta": 105.33}, "sites": [["Ba", "2a", 0, 0, 0], ["Ca", "2b", 0, 0.5881, 0.5], ["N", "4c", 0.199, 0.1686, 0.6714], ["N", "4c", 0.2057, 0.445, 0.2321]], "relaxed_in": "r²SCAN", "starting_structure": "a calculated one from the Open Quantum Materials Database"}, "ground_state": {"method": "r²SCAN", "program": "dft", "energy_above_hull_meV_per_atom": 48}, "notes_on_the_results": {"notes": ["By their coarse meshes of k-points, the list's energies can be several meV off.", "Spins are parallel out to 3.04 Å, and opposed in all of the N1–N2 pairs at 3.15 Å and in all at 3.28 Å. Only some starts reach its moments, and DFT often gives such a metal moments that the real one lacks, so this one's may not be real.", "This is the lowest state found from eight collinear starts. The list's distances and energies, per N, are from rougher runs with fewer k-points, on the structure relaxed from parallel spins. With the two compared states relaxed and with the full k-points, this state lies 11.7 meV per N below the state without moments."]}}